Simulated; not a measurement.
{"formula": "Na4SnO4", "space_group": "P-1", "property": "surface energy and band edges", "of": {"face": "(0 1 0)", "termination": "O, with O at 0.80 Å and 2 Na at 1.27 Å beneath it as cut"}, "method": {"name": "r²SCAN on a slab, with HSE06 for the band edges that are marked so", "program": "dft", "known_error": "In our tests on ten faces, ionisation energies were on average 0.4 eV off in HSE06 and 0.8 in r²SCAN, and up to 1.1 and 1.7 too low (MgO), and seven faces' affinities 0.3 and 0.4 eV off on average, and up to 0.9 and 1.2; the surface energy is untested."}, "notes": ["The band edges are the crystal's own, and leave out the face's states in the gap.", "The cut parts a slightly buckled plane of atoms, and a face that ends in the whole plane can have very different values.", "The cut breaks 16.4 Na–O (2.30 to 2.37 Å) bonds per nm², for the two new faces together.", "The slab is bare and stoichiometric. A learned potential (PET-OMat) chose its cut and starting positions, from which r²SCAN relaxed it, with its middle held. A reconstruction may have been missed.", "The values leave out spin–orbit coupling.", "The remaining notes are on the crystal's structure and ground state.", "The gap in r²SCAN is typically 20 to 30% too narrow, by our tests."], "structure": {"cell": {"a": 5.859, "b": 5.871, "c": 8.818, "alpha": 82.22, "beta": 71.16, "gamma": 68.53}, "sites": [["Na", "2i", 0.0195, 0.2644, 0.4359], ["Na", "2i", 0.112, 0.7205, 0.1956], ["Na", "2i", 0.255, 0.2433, 0.0076], ["Na", "2i", 0.4379, 0.2485, 0.596], ["Sn", "2i", 0.3405, 0.7212, 0.7648], ["O", "2i", 0.1244, 0.517, 0.8045], ["O", "2i", 0.2012, 0.986, 0.6201], ["O", "2i", 0.3221, 0.4797, 0.372], ["O", "2i", 0.3506, 0.8401, 0.9573]], "relaxed_in": "r²SCAN", "starting_structure": "a measured one from the Crystallography Open Database", "slab": {"atoms": 54, "thickness_A": 16.4, "surface_cell": {"a": 5.86, "b": 8.82, "gamma": 108.8}}}, "values": {"surface_energy_J_per_m2": 0.71, "ionisation_energy_eV": 6.56, "electron_affinity_eV": 3.81, "ionisation_energy_hse06_eV": 7.3, "electron_affinity_hse06_eV": 3.53, "gap_at_face_eV": 1.91, "filled_surface_states_above_valence_top_eV": 0.84, "tensile_surface_stress_averaged_over_directions_N_per_m": -0.4, "outer_atoms_move_out_from_slab_middle_A": {"O": -0.17}}, "ground_state": {"method": "r²SCAN", "program": "dft", "energy_above_hull_meV_per_atom": 26, "magnetic_order": "none"}, "run_times": {"this_property": ["The learned potential PET-OMat, first guess at the structure, which DFT may not use (18 atoms): 10 s on 4 vCPUs (AMD EPYC).", "The learned potential PET-OMat, screening and relaxations of candidate slabs, 3 runs (at most 128 atoms): from 70 s (1 face) to 10 min (19 faces) on 16 vCPUs, summing to 15 min.", "r²SCAN relaxation in a fixed cell (54 atoms, 6 k-points, cell with vacuum, 4 steps): 3 s on one H100 GPU.", "r²SCAN single point, 2 runs: 24 s (18 atoms, 72 k-points) and 52 s (54 atoms, 12 k-points, cell with vacuum) on 4 vCPUs (Intel Xeon).", "r²SCAN relaxation in a fixed cell, 5 runs (cell with vacuum): from 23 s (54 atoms, 6 k-points, 4 steps) to 4.1 min (198 atoms, 2 k-points, 8 steps) on 16 vCPUs (Intel Xeon), summing to 9.5 min.", "r²SCAN single point, 9 runs: from 13 s (18 atoms, 90 k-points) to 4.0 min (198 atoms, 6 k-points, cell with vacuum) on 16 vCPUs (Intel Xeon), summing to 11 min.", "r²SCAN single point (18 atoms, 60 k-points): 30 s on 4 vCPUs (Intel Xeon).", "r²SCAN single point with band energies, 3 runs (cell with vacuum): from 86 s (54 atoms, 12 k-points, bands at 29 k-points) to 10 min (198 atoms, 6 k-points, bands at 14 k-points) on 16 vCPUs (Intel Xeon), summing to 13 min.", "r²SCAN single point with band energies, 2 runs (18 atoms, bands at 1 k-point): 13 s (32 k-points) and 15 s (40 k-points) on 4 vCPUs (Intel Xeon).", "HSE06 single point with band energies (18 atoms, 40 k-points, bands at 3 k-points): 47 s on 16 vCPUs (Intel Xeon).", "HSE06 single point, 3 runs (cell with vacuum): from 72 s (36 atoms, 6 k-points) to 5.2 min (126 atoms, 2 k-points) on 16 vCPUs (Intel Xeon), summing to 8.8 min.", "Together these used 15 vCPU-hours and 3 s of an H100.", "These runs were for 3 cuts of its faces together."]}}